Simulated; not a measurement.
{"formula": "HfZrO4", "space_group": "Cmmm", "property": "surface energy and band edges", "of": {"face": "(1 1 0)", "terminations": ["O, with Hf at 0.94 Å beneath it as cut", "O, with Zr at 0.95 Å beneath it as cut"]}, "method": {"name": "r²SCAN on a slab, with HSE06 for the band edges that are marked so", "program": "dft", "known_error": "In our tests on ten faces, ionisation energies were on average 0.4 eV off in HSE06 and 0.8 in r²SCAN, and up to 1.1 and 1.7 too low (MgO), and seven faces' affinities 0.3 and 0.4 eV off on average, and up to 0.9 and 1.2; the surface energy is untested."}, "notes": ["The cut breaks 6.4 Hf–O (2.09 Å) and 6.4 Zr–O (2.11 Å) bonds per nm², for the two new faces together.", "The slab's two sides differ, so its energy and stress are their means, and any pair of numbers is in the order of the terminations.", "The slab is bare and stoichiometric. A learned potential (PET-OMat) chose its cut and starting positions, from which r²SCAN relaxed it, with its middle held. A reconstruction may have been missed.", "The values leave out spin–orbit coupling.", "The remaining notes are on the crystal's structure and ground state.", "The gap in r²SCAN is typically 20 to 30% too narrow, by our tests."], "caution": "The crystal's structure or ground state is in some doubt; see the notes after the results.", "structure": {"cell": {"a": 6.856, "b": 6.871, "c": 3.239}, "sites": [["Hf", "2a", 0, 0, 0], ["Zr", "2c", 0.5, 0, 0.5], ["O", "4g", 0.3043, 0, 0], ["O", "4j", 0, 0.1935, 0.5]], "relaxed_in": "r²SCAN", "starting_structure": "a calculated one from the Materials Project", "slab": {"atoms": 30, "thickness_A": 24.3, "surface_cell": {"a": 3.24, "b": 4.85, "gamma": 90.0}}}, "values": {"mean_surface_energy_J_per_m2": 1.41, "ionisation_energy_eV": [7.94, 7.8], "electron_affinity_eV": [3.74, 3.6], "ionisation_energy_hse06_eV": [8.7, 8.57], "electron_affinity_hse06_eV": [3.4, 3.28], "mean_tensile_surface_stress_averaged_over_directions_N_per_m": 0.7, "outer_atoms_move_out_from_slab_middle_A": [{"O": 0.03}, {"O": 0.04}]}, "ground_state": {"method": "r²SCAN", "program": "dft", "energy_above_hull_meV_per_atom": 52, "magnetic_order": "none"}, "notes_on_the_results": {"notes": ["The remaining notes are on the crystal's structure and ground state.", "Another structure of this formula, one from the Materials Project in space group I4_1md, lies 15 meV per atom below the crystal."]}, "run_times": {"this_property": ["The learned potential PET-OMat, first guess at the structure, which DFT may not use (6 atoms): 9 s on 4 vCPUs (AMD EPYC).", "The learned potential PET-OMat, screening and relaxations of candidate slabs, 3 runs (at most 128 atoms): from 37 s (1 face) to 3.5 min (13 faces) on 16 vCPUs (Intel Xeon), summing to 5.0 min.", "r²SCAN relaxation in a fixed cell, 6 runs (cell with vacuum): from 18 s (18 atoms, 20 k-points, 4 steps) to 81 s (42 atoms, 15 k-points, 5 steps) on 16 vCPUs (AMD EPYC), summing to 4.6 min.", "r²SCAN single point, 11 runs: from 3 s (6 atoms, 147 k-points) to 52 s (42 atoms, 21 k-points, cell with vacuum) on 4 vCPUs (AMD EPYC), summing to 3.5 min.", "r²SCAN single point, 2 runs (30 atoms, 35 k-points, cell with vacuum): 31 to 32 s each on 16 vCPUs (AMD EPYC).", "r²SCAN single point with band energies, 3 runs (cell with vacuum): from 64 s (42 atoms, 21 k-points, bands at 28 k-points) to 1.7 min (30 atoms, 35 k-points, bands at 37 k-points) on 16 vCPUs (AMD EPYC), summing to 4.0 min.", "r²SCAN single point with band energies, 2 runs (6 atoms, bands at 1 k-point): 2 s (64 k-points) and 2 s (105 k-points) on 4 vCPUs (AMD EPYC).", "HSE06 single point, 4 runs: from 6 s (6 atoms, 64 k-points) to 4.6 min (30 atoms, 8 k-points, cell with vacuum) on 16 vCPUs (AMD EPYC), summing to 10 min.", "Together these used 6.9 vCPU-hours.", "These runs were for 3 cuts of its faces together."]}}